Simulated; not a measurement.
{"formula": "C22H20N6O10Zn", "space_group": "P-1", "property": "relaxed structure and formation energy", "method": {"name": "r²SCAN+rVV10", "program": "dft", "known_error": "On molecular and organic crystals with hydrogen in our tests, none with a Hubbard U, it put 14 formation energies 0.1 eV per atom below their measured enthalpies, and made volumes 5% too small, on average. Its competing phases and elements may have used any of our builds. Put on one zero, their energies agreed within 0.13 meV per atom in nine of ten, but about one magnetic run in fifty ended in another state."}, "notes": ["The hull is built from a list of measured and predicted phases of these elements, in the same method. Most of those were relaxed by a learned potential and then loosely by DFT, which in a few left the potential's cell as it was.", "The formation energy leaves out zero-point energy, which matters with so much hydrogen, and in our tests those of compounds rich in N–H bonds lay 0.06 to 0.19 eV per atom below their measured enthalpies.", "The cohesive energy is relative to free atoms, and not to free molecules.", "An organic compound can lie far above the hull and still keep, since its bonds change only over high barriers.", "The groups are judged by their atoms' distances, and leave out bonds to metals.", "A label such as C1 counts that element's sites, in the structure's order.", "The formation energy is relative to hcp Zn, graphite, O₂ molecules, N₂ molecules and H₂ molecules.", "Our list of phases has no other structure of this formula, so none was compared.", "In a crystal of molecules, the gap in r²SCAN+rVV10 was typically 35 to 45% narrower than by G₀W₀ in our tests."], "values": {"formation_energy_eV_per_atom": -0.425, "energy_above_hull_meV_per_atom": 176, "cohesive_energy_eV_per_atom": 5.09, "band_gap_eV": 2.24, "gap_is_direct": false, "least_direct_gap_eV": 2.64, "density_g_per_cm3": 1.8, "volume_Å3_per_atom": 9.28, "magnetic_order": "none", "covalent_groups_of_non_metals_per_formula_unit": {"C12H10N2": 1, "C5H3N2O4": 2, "H2O": 2}, "dimensions_of_bonding": 0, "is_polar": false, "nearest_neighbours_Å": {"O–H": 0.98, "C–H": 1.08, "N–H": 1.08, "C–O": 1.22, "C–N": 1.32, "C–C": 1.35, "Zn–N": 2.06}, "neighbours": {"Zn": "2 N at 2.06 Å and 4 O at 2.14 Å [ZnN₂O₄ octahedron, angles 80 to 100°]", "C1 and C3": "1 H at 1.08 to 1.09 Å, 1 N at 1.34 Å and 1 C at 1.38 Å (N–C–C 123°)", "C2 and C9": "2 O at 1.22 to 1.32 Å (122 to 125° apart) and 1 C at 1.47 to 1.48 Å", "C4, C5 and C11": "1 H at 1.08 to 1.09 Å and 2 C at 1.35 to 1.45 Å (C–C–C 119 to 125°)", "C6 and C8": "1 N at 1.36 to 1.37 Å and 2 C at 1.39 to 1.48 Å", "C7": "3 C (2 at 1.40 and 1 at 1.45 Å)", "C10": "1 H at 1.08 Å and 2 N at 1.32 and 1.34 Å (N–C–N 111°)", "O1 and O5": "1 C at 1.22 to 1.26 Å", "O2": "1 C at 1.26 Å and 1 Zn at 2.14 Å (C–O–Zn 114°)", "O3": "1 H at 1.02 Å and 1 C at 1.32 Å", "O4": "2 H at 0.98 Å (111° apart) and 1 Zn at 2.14 Å", "N1": "2 C at 1.34 Å (118° apart)", "N2": "2 C at 1.32 and 1.37 Å (106° apart) and 1 Zn at 2.06 Å", "N3": "1 H at 1.08 Å and 2 C at 1.34 and 1.36 Å (C–N–C 108°)", "H1, H2, H4, H5, H8 and H10": "1 C at 1.08 to 1.09 Å", "H3, H6 and H9": "1 O at 0.98 to 1.02 Å, facing 1 O at 1.51 to 1.74 Å (O–H···O 159 to 177°)", "H7": "1 N at 1.08 Å, facing 1 N at 1.63 Å (N–H···N 171°)"}, "lowest_mixture_of_other_formulas": [{"formula": "NH4CH2O2N", "space_group": "Ibam", "share_of_atoms": 0.466, "formation_energy_eV_per_atom": -0.731, "structure_is_from": "the Materials Project"}, {"formula": "C", "share_of_atoms": 0.305}, {"formula": "(NH4)2CO3·H2O", "space_group": "Pnma", "share_of_atoms": 0.144, "formation_energy_eV_per_atom": -0.855, "structure_is_from": "OQMD"}, {"formula": "ZnCO3", "space_group": "R-3c", "share_of_atoms": 0.085, "formation_energy_eV_per_atom": -1.623, "structure_is_from": "the Materials Project"}], "energy_above_that_mixture_meV_per_atom": 176}, "structure": {"cell": {"a": 4.942, "b": 6.467, "c": 18.606, "alpha": 93.73, "beta": 97.87, "gamma": 110.58}, "sites": [["Zn", "1a", 0, 0, 0], ["C", "2i", 0.0285, 0.6679, 0.6068], ["C", "2i", 0.0244, 0.6263, 0.9106], ["C", "2i", 0.0187, 0.9628, 0.6804], ["C", "2i", 0.1657, 0.99, 0.3731], ["C", "2i", 0.1539, 0.2959, 0.4503], ["C", "2i", 0.1875, 0.2974, 0.1329], ["C", "2i", 0.2547, 0.1201, 0.4413], ["C", "2i", 0.3462, 0.3652, 0.2034], ["C", "2i", 0.3689, 0.5396, 0.2613], ["C", "2i", 0.4349, 0.0854, 0.1534], ["C", "2i", 0.4389, 0.0778, 0.5019], ["O", "2i", 0.0822, 0.4668, 0.8827], ["O", "2i", 0.1382, 0.7297, 0.9737], ["O", "2i", 0.2137, 0.6655, 0.2449], ["O", "2i", 0.3365, 0.2102, 0.9478], ["O", "2i", 0.477, 0.4334, 0.6794], ["N", "2i", 0.1169, 0.7963, 0.6712], ["N", "2i", 0.2466, 0.1229, 0.1029], ["N", "2i", 0.4994, 0.2275, 0.2145], ["H", "2i", 0.111, 0.5336, 0.6024], ["H", "2i", 0.0923, 0.0637, 0.7333], ["H", "2i", 0.0914, 0.6159, 0.1934], ["H", "2i", 0.2349, 0.8524, 0.361], ["H", "2i", 0.2178, 0.4022, 0.502], ["H", "2i", 0.2796, 0.3318, 0.9303], ["H", "2i", 0.3509, 0.7691, 0.7369], ["H", "2i", 0.4733, 0.1815, 0.5533], ["H", "2i", 0.5329, 0.2681, 0.9779], ["H", "2i", 0.5286, 0.9596, 0.1455]], "relaxed_in": "r²SCAN+rVV10", "before_relaxation": {"source": "a measured one from the Crystallography Open Database", "space_group": "P-1", "cell": {"a": 5.078, "b": 6.701, "c": 18.274, "alpha": 94.29, "beta": 97.72, "gamma": 107.29}, "sites": [["Zn", "1a", 0, 0, 0], ["C", "2i", 0.029, 0.675, 0.6065], ["C", "2i", 0.04, 0.643, 0.9122], ["C", "2i", 0.041, 0.967, 0.6771], ["C", "2i", 0.144, 0.983, 0.3739], ["C", "2i", 0.156, 0.286, 0.4498], ["C", "2i", 0.168, 0.287, 0.1348], ["C", "2i", 0.249, 0.115, 0.4418], ["C", "2i", 0.323, 0.356, 0.2034], ["C", "2i", 0.359, 0.529, 0.2606], ["C", "2i", 0.418, 0.081, 0.1546], ["C", "2i", 0.441, 0.079, 0.5021], ["O", "2i", 0.098, 0.4822, 0.884], ["O", "2i", 0.156, 0.7425, 0.9724], ["O", "2i", 0.203, 0.6538, 0.2452], ["O", "2i", 0.325, 0.2089, 0.9488], ["O", "2i", 0.486, 0.4389, 0.681], ["N", "2i", 0.135, 0.802, 0.6686], ["N", "2i", 0.23, 0.1142, 0.105], ["N", "2i", 0.485, 0.222, 0.2142], ["H", "2i", 0.0804, 0.5536, 0.5998], ["H", "2i", 0.1065, 0.0549, 0.7218], ["H", "2i", 0.1087, 0.6136, 0.2036], ["H", "2i", 0.1993, 0.8649, 0.364], ["H", "2i", 0.2185, 0.3781, 0.4937], ["H", "2i", 0.2867, 0.3133, 0.9317], ["H", "2i", 0.393, 0.7707, 0.7473], ["H", "2i", 0.487, 0.1698, 0.5462], ["H", "2i", 0.4931, 0.2502, 0.9715], ["H", "2i", 0.4941, 0.9722, 0.1488]]}}, "measured": ["Measured at 298 K: a = 5.078 Å, b = 6.701 Å, c = 18.274 Å, α = 94.29°, β = 97.72° and γ = 107.29° (Mu et al., Journal of Solid State Chemistry, 2015; COD 1561935). The relaxed volume is 6.3% smaller. In the measured cell, the relaxed fractional coordinates put every atom but H within 0.14 Å of its measured place, and every H within 0.27 Å. A measured place of H is often rough, above all where it was found with X-rays, which hardly see H and put it too near the atom that it is bonded to."], "notes_on_the_results": {"notes": ["DFT reaches this structure both by itself and after a learned potential has taken the relaxation's first steps. No distortion of lower symmetry was looked for, except any that an order of spins or orbitals brings, so the crystal may be unstable against one.", "Its volume ends 6% smaller than in the measured structure from which it began. The calculation leaves out thermal and zero-point expansion.", "The strongest bonds, judged by their lengths, form separate ZnC₁₀O₁₀N₄H₁₀ and C₁₂H₁₀N₂ groups, and the shortest contact between those is N–H at 1.63 Å. Between atoms other than H it is O–O at 2.67 Å.", "No moments survive from a start with parallel spins.", "The band gap is indirect, from the zone-boundary point k = (0.5, −0.5, 0) to the zone-boundary point k = (0, 0.5, −0.5). The least direct gap lies at the zone-boundary point k = (0.5, −0.5, 0). Here k is in the reciprocal axes of the conventional cell."]}, "run_times": {"relaxation_and_ground_state": ["The learned potential PET-MAD, first guess at the structure, which DFT may not use (59 atoms): 62 s on 4 vCPUs (AMD EPYC).", "r²SCAN+rVV10 single point, 2 runs (59 atoms, 20 k-points, spin-polarised): 20 to 23 s each on 16 vCPUs (Intel Xeon).", "r²SCAN+rVV10 relaxation, 5 runs (59 atoms): from 13 s (12 k-points, 2 steps) to 31 s (20 k-points, 16 steps) on 16 vCPUs, summing to 1.8 min.", "r²SCAN+rVV10 single point with band energies, 3 runs (59 atoms, 20 k-points): from 22 s (bands at 59 k-points) to 42 s (bands at 15 k-points) on 16 vCPUs, summing to 90 s.", "Together these used 68 vCPU-minutes."]}}